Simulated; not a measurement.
{"formula": "Hf4InSnC2", "space_group": "P-6m2", "property": "Bader charges", "method": {"name": "r²SCAN, with Bader's analysis of the density", "program": "our DFT code", "known_error": "In our tests on over 100 crystals, our DFT code's and VASP's mean charges of an element differed by 0.01 e in the median, and by about 0.3 e at most, in perchlorates, where our DFT code's match a calculation with all the electrons."}, "notes": ["A Bader charge is not an oxidation state: in a salt it's usually smaller, and in an alloy it also counts how the atoms share the space.", "Our own script averages the atoms' charges, and gives any maximum of the density on a bond between two like atoms of a non-metal or metalloid to those atoms.", "Electrons between the atoms, as in an electride, count as an atom's unless the density has a maximum there.", "The values leave out spin–orbit coupling."], "structure": {"cell": {"a": 3.325, "c": 14.58}, "sites": [["Hf", "2g", 0, 0, 0.3359], ["Hf", "2h", "1/3", "2/3", 0.1689], ["In", "1a", 0, 0, 0], ["Sn", "1d", "1/3", "2/3", 0.5], ["C", "2i", "2/3", "1/3", 0.252]], "relaxed_in": "r²SCAN", "starting_structure": "a calculated one from the Open Quantum Materials Database"}, "values": {"mean_charges_e": {"Hf": 1.63, "In": -0.95, "Sn": -0.98, "C": -2.29}, "mean_basin_volumes_Å3": {"Hf": 14.0, "In": 27.7, "Sn": 27.5, "C": 14.2}}, "ground_state": {"method": "r²SCAN", "program": "our DFT code", "energy_above_hull_meV_per_atom": 0, "magnetic_order": "none"}, "run_times": {"this_property": ["Our DFT code, r²SCAN single point with Bader charges (8 atoms, 900 k-points): 38 s on 4 vCPUs (AMD EPYC)."]}}